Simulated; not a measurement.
{"formula": "Rb2MoSe4", "space_group": "Pnma", "property": "dielectric response", "method": {"name": "r²SCAN perturbation theory for the field, and r²SCAN+rVV10 finite displacements for the vibrations, at 0 K", "program": "dft", "known_error": "In our tests against measurements, in r²SCAN, electronic permittivities over 5, in transition metals' compounds, were typically 16% too high (12 crystals), and static ones under 20 in those compounds were 13% off (10, mostly measured at room temperature)."}, "notes": ["In our tests on crystals that have gaps under 1.5 eV and no Pb or Bi, the electronic permittivity was up to 40% off.", "The indices and the reflectance, at normal incidence, hold well below the gap and above the vibrations, and the polarisability is by Clausius and Mossotti's relation. A single permittivity is a mean over directions, and the single index and the reflectance follow from the mean electronic permittivity. The principal indices are listed lowest first, and the birefringence is their spread.", "Tensors have x along a and y in the plane of a and b, and a Born tensor is that of the atom at its site's listed position, with a row for each direction of the field. An element's sites are numbered in the structure's order.", "The listed frequencies are harmonic, at Γ and transverse, with each degenerate set given once. Stability away from Γ wasn't calculated.", "The remaining notes are on the crystal's structure and ground state.", "The gap in r²SCAN+rVV10 is typically 20 to 30% too narrow, by our tests."], "caution": "Some of these results are doubtful; see the notes after them.", "values": {"static_permittivity": 8.04, "electronic_permittivity": 5.25, "ionic_permittivity": 2.79, "refractive_index": 2.29, "principal_refractive_indices": [2.211, 2.298, 2.361], "birefringence": 0.15, "reflectance_below_the_gap": 0.154, "electronic_polarisability_Å3_per_formula_unit": 32.0, "static_permittivity_tensor": [[7.2, 0, 0], [0, 8.74, 0], [0, 0, 8.19]], "electronic_permittivity_tensor": [[4.89, 0, 0], [0, 5.58, 0], [0, 0, 5.28]], "born_charges_e": [{"site": "Rb1", "mean": 1.33, "tensor": [[1.16, 0, 0.1], [0, 1.44, 0], [0.19, 0, 1.38]]}, {"site": "Rb2", "mean": 1.24, "tensor": [[1.43, 0, 0.03], [0, 1.12, 0], [0, 0, 1.18]]}, {"site": "Mo", "mean": 2.41, "tensor": [[2.37, 0, 0.09], [0, 2.68, 0], [0, 0, 2.18]]}, {"site": "Se1", "mean": -1.28, "tensor": [[-0.47, 0, -0.46], [0, -0.46, 0], [-0.3, 0, -2.91]]}, {"site": "Se2", "mean": -1.25, "tensor": [[-2.9, 0, -0.33], [0, -0.36, 0], [-0.47, 0, -0.49]]}, {"site": "Se3", "mean": -1.22, "tensor": [[-0.8, 0.75, 0.47], [0.95, -2.21, -0.88], [0.35, -0.81, -0.67]]}], "infrared_active_frequencies_cm-1": [29, 30, 47, 52, 53, 54, 58, 59, 67, 71, 72, 73, 76, 84, 97, 97, 105, 111, 112, 121, 124, 125, 130, 131, 274, 274, 348, 350, 354, 357, 367], "permittivity_that_each_adds": [0.06, 0.09, 0.01, 0.18, 0.01, 0.08, 0.25, 0.0, 0.29, 0.13, 0.52, 0.07, 0.16, 0.19, 0.24, 0.06, 0.0, 0.01, 0.01, 0.01, 0.02, 0.04, 0.0, 0.0, 0.0, 0.0, 0.11, 0.13, 0.03, 0.07, 0.0], "other_optical_frequencies_cm-1": [21, 25, 25, 29, 31, 33, 38, 40, 42, 45, 49, 50, 53, 53, 54, 61, 63, 63, 63, 64, 66, 68, 72, 74, 76, 83, 85, 86, 91, 103, 105, 107, 115, 118, 121, 121, 122, 123, 124, 129, 131, 273, 274, 348, 349, 351, 352, 354, 354, 361], "highest_polar_longitudinal_frequency_cm-1": 368}, "structure": {"cell": {"a": 9.979, "b": 7.208, "c": 12.709}, "sites": [["Rb", "4c", 0.0454, 0.25, 0.1583], ["Rb", "4c", 0.3393, 0.25, 0.889], ["Mo", "4c", 0.249, 0.25, 0.5732], ["Se", "4c", 0.2133, 0.25, 0.3934], ["Se", "4c", 0.477, 0.25, 0.6131], ["Se", "8d", 0.1477, 0.5074, 0.6454]], "relaxed_in": "r²SCAN+rVV10", "starting_structure": "a calculated one from the Materials Project"}, "ground_state": {"method": "r²SCAN+rVV10", "program": "dft", "energy_above_hull_meV_per_atom": 0, "magnetic_order": "none"}, "notes_on_the_results": {"notes": ["The least direct gap is only 1.13 eV in r²SCAN+rVV10, whose gaps are usually too narrow, so the electronic permittivity and the figures that grow with it may be too large. In our tests r²SCAN's ε∞ was 7% above measurement in GaAs, but 29% in Cu₂O, whose band edge has d states.", "Of the 2.79 that the ions add to the mean permittivity, 0.52 comes from the vibration at 72 cm⁻¹ (kinetic energy 63% Rb and 31% Se), 0.29 from that at 67 cm⁻¹ (66% Rb and 32% Se) and 0.25 from that at 58 cm⁻¹ (85% Rb and 12% Se). The lowest vibration that adds 0.1 or more is at 52 cm⁻¹ (82% Se and 17% Rb), and adds 0.18. The polar vibrations' mean frequency, weighted by what each adds and taken over inverse squares, is 68 cm⁻¹. That leaves out those under 30 cm⁻¹, which together add only 0.06.", "The lowest optical vibration's kinetic energy is 64% Se and 26% Rb, and the highest one's 57% Mo and 43% Se.", "The structure's symmetry forbids piezoelectricity."]}, "run_times": {"this_property": ["r²SCAN+rVV10 finite-difference Γ-point phonons with their ground state (28 atoms, 36 k-points): 18 min on 16 vCPUs (Intel Xeon).", "r²SCAN DFPT permittivity and Born charges with their ground state (28 atoms, 36 k-points, further k-points of its own for the field's response): 4.0 min on 16 vCPUs (Intel Xeon).", "Together these used 6.0 vCPU-hours."]}}